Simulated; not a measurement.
{"fragment": "Br", "formula": "Br", "covered_by": "I*, 6 in the cell, or 5.3 a nm²", "face": "Mo(110)", "about": "Part of a network of reactions for the thermal atomic layer deposition of Mo on itself. The slab was cut from the crystal at rev-vdW-DF2's lattice (a = 3.149 Å), and is 6.7 Å thick, with its lowest 50% of atoms held. In rev-vdW-DF2's tests of this slab with Cl, CO and an adatom, a finer k-mesh than the energies' moved an energy of adsorption by up to 0.03 eV (1.5%), a wider cell (where the site was the same) by 0.02 eV (0.8%), and more held layers by 0.02 eV (0.9%), where the percentages are of those energies' mean size. ", "method": "Plane-wave PAW DFT in our DFT code. rev-vdW-DF2 made the structures and vibrations, from starts that learned potentials proposed, and r²SCAN+rVV10, optB88-vdW and RPBE are single points on those structures. optB88-vdW is close kin to rev-vdW-DF2, so their agreement shows little. RPBE has no dispersion, so it binds large fragments too weakly, to the slab and to each other. A star marks what is adsorbed. Energies are electronic, with no zero-point energy unless they say so. PET-MAD ran with D3 dispersion. The slab is Mo64, with its lowest 32 atoms held, in a cell of 1.12 nm² by 22.5 Å, with a dipole correction. Its k-mesh is 2×2 shifted for structures and 3×3 for energies, which are extrapolated from a Gaussian smearing of 0.2 eV. Each energy had a search for lower electronic states. rev-vdW-DF2's also tested for a magnet, and the other methods have spin only where it found one. In a bond or a structure the slab's atoms are marked (s) and the layer's (l), and z is from the slab's highest atom under the layer alone. Atoms count as bonded within 1.22 times the sum of their covalent radii plus 0.1 Å, and hollows of different stacking aren't told apart. Wavenumbers are with the slab held still, so by the reduced mass the stretch of a bond to one of its atoms is too low, by up to about half where that atom is much the lighter. The layer is held still too, so the stretch of a heavy atom's bond to one of its light atoms can be several times too low. The layer's copies are spectators, and whatever the equation names is added to them. Every structure has that same count, which stay whole on the slab but are arranged anew, and its energy is taken against the layer alone, as its own search arranged it, which needn't be the lowest way. What is added can squeeze the spectators into the rest of a small cell, which can cost more than on a wide face at this coverage. Only a metal atom that is added, bare or in a complex, may bond to spectators, and not if one of its ligands is their like. Any other bond to one counts as another species, and so as another step. Whether such a layer would form, or last at a process's temperature, isn't tested here.", "the_layer_alone_in_rev-vdW-DF2": {"copies_by_their_bonds": {"I to 3 Mo": 6}}, "known_errors": ["Against 9 binding energies of H, O and small molecules on Ru, Rh and Ir, derived from measurements, the mean absolute error was 0.33 eV (29% of the mean size) in rev-vdW-DF2, 0.49 (43%) in r²SCAN+rVV10, 0.33 (29%) in optB88-vdW and 0.29 (25%) in RPBE. In rev-vdW-DF2, all of them were too strong. RPBE's error is mostly that of NH₃ and two alkanes, which it binds too weakly or not at all. In rev-vdW-DF2, 7 differences between them of over 0.2 eV (0.61 on average) were 25% off, and 100% had the right sign. So rev-vdW-DF2 missed our pass mark (0.2 eV and 25%, with differences under 50% off and 85% right in sign). Trends between faces are barely tested. No measured case had a halogen, a precursor or a large ligand, or was on Mo or a compound.", "That check is of clean faces. Among spectators only two values were checked, water's binding among O on Ru and CO's barrier to burning among O on Rh (with 0.44 of a layer, against the measured 0.5), and the mean absolute error was 0.18 eV (20% of the mean size) in rev-vdW-DF2, 0.33 (37%) in r²SCAN+rVV10, 0.18 (21%) in optB88-vdW and 0.27 (30%) in RPBE. These are too few for a pass.", "A lower arrangement may exist. A fragment that is no step's reactant has seldom had such a start.", "Of 161 random states and tops on covered faces, a search twice as long from another seed found one lower by over 0.1 eV for 29 (18%), by 1.12 eV at most, and only a higher one for 25. It found one for 1 of the 2 that had none.", "In 14 random cases with no spin in the narrower cells, VASP's r²SCAN+rVV10 gave the saddles' heights over their two ends within 0.008 eV of this program's on average (1.0% of their mean size), and 0.04 eV at worst."], "search": "The learned potential PET-MAD relaxed 72 starts, and then 32 changes to the lowest. Some were set aside, as it bonded to a spectator (2 starts). Another learned potential relaxed the lowest again. DFT relaxed 4 of the proposed structures.", "reaction": "Br(g) → Br*", "its_energy_eV": {"covered": {"rev-vdW-DF2": -3.34, "r²SCAN+rVV10": -3.49, "optB88-vdW": -3.28, "RPBE": -2.52, "range": "0.97 eV, 31% of their mean size (0.21 eV without RPBE)", "signs": "agree"}, "clean": {"rev-vdW-DF2": -4.06, "r²SCAN+rVV10": -4.24, "optB88-vdW": -4.02, "RPBE": -3.45}}, "rise_from_the_clean_face_eV": {"rev-vdW-DF2": 0.71, "r²SCAN+rVV10": 0.75, "optB88-vdW": 0.74, "RPBE": 0.93, "range": "0.22 eV, 28% of their mean size (0.04 eV without RPBE)", "signs": "agree"}, "in_rev-vdW-DF2": {"bonded": "Br to 3 Mo", "bonded_on_the_clean_face": "Br to 3 Mo", "bonds_to_the_slab_Å": {"Br1–Mo(s)": [2.56, 2.76, 2.9]}, "bader_charge_e": -0.51, "work_function_eV": {"the_layer_alone": 4.17, "with_it": 4.13}, "wavenumbers_cm-1": "64 102 165", "to_the_nearest_spectators_Å": ["Br1–I(l) 3.57", "Br1–I(l) 3.78", "Br1–I(l) 4.05"], "structure_Å": "Br1 0.00 0.00 2.13; Mo(s) 0.93 -0.79 -0.13; Mo(s) -0.06 1.82 0.06; Mo(s) -1.85 -0.73 0.01; I(l) -1.78 3.10 2.18; I(l) -3.51 -1.39 2.30; I(l) -0.16 -4.04 2.35"}, "run_times": ["a search for a fragment's layers with the learned potential PET-MAD (74 atoms): 528 s on 16 vCPUs (AMD EPYC).", "anneals by molecular dynamics, and relaxations with a learned potential, and not DFT (70 atoms): 91 s on one shared H100.", "relaxations with a learned potential, and not DFT, 2 runs (70 to 71 atoms): 1 s each on one shared H100.", "rev-vdW-DF2 relaxation of a slab in our DFT code, 9 runs (70 to 71 atoms): 46 to 209 s each on 16 vCPUs (AMD EPYC, Intel Xeon).", "rev-vdW-DF2 single point on a slab in our DFT code, with a search for lower electronic states, 3 runs (70 to 71 atoms): 26 to 439 s each on 16 vCPUs (AMD EPYC).", "a search for a fragment's poses with the learned potential PET-MAD (65 atoms): 26 s on 16 vCPUs (AMD EPYC).", "a search for a fragment's poses among spectators with the learned potential PET-MAD (71 atoms): 215 s on 16 vCPUs (Intel Xeon).", "r²SCAN+rVV10 single point on a slab in our DFT code, with a search for lower electronic states, 2 runs (70 to 71 atoms): 133 to 207 s each on 16 vCPUs (AMD EPYC).", "optB88-vdW single point on a slab in our DFT code, with a search for lower electronic states, 2 runs (70 to 71 atoms): 42 to 52 s each on 16 vCPUs (AMD EPYC).", "RPBE single point on a slab in our DFT code, with a search for lower electronic states, 2 runs (70 to 71 atoms): 32 to 35 s each on 16 vCPUs (AMD EPYC).", "rev-vdW-DF2 force constants of an adsorbate by finite differences in our DFT code (71 atoms): 241 s on 16 vCPUs (Intel Xeon)."]}